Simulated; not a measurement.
{"material": "HfNi₂Si₂ on GaP(001)", "family": "metallic compounds on III–V and II–VI semiconductors", "design": {"semiconductor": "GaP", "face": "(001)", "contact": "HfNi2Si2"}, "name": "HfNi₂Si₂ on GaP(001)", "semiconductor": "GaP", "semiconductor_face": "(001)", "contact": "HfNi2Si2", "contact_structure": "relaxed from COD 1539240", "contact_space_group": "I4/mmm", "spin": "none, so any magnetic order is left out", "terminating_element": null, "segregated_element": null, "method": "Periodic cells of alternating semiconductor and contact, each with two interfaces and its own orientation of the contact, which takes the strain. The learned potential PET-MAD chose each cell's endings and arrangement. Our DFT code then relaxed all but the semiconductor's middle in r²SCAN (PAW, 480 eV). A barrier joins r²SCAN's Fermi level to the bulk's HSE06 band edges through the electrostatic potential in that middle, with spin–orbit coupling in the valence edge. It and the interface energy are means of the cell's two interfaces. The interface energy is against the bulk semiconductor and the strained contact, whose strain energy is the learned potential's, at the chemical potentials given, which are in the middle of any range that is left free, and against the pure element for any added atoms. That with no reservoir has each cell at the potentials that favour it least, of those that the two crystals allow. A relaxation has settled once its forces are under 0.12 eV/Å and the next step promises under 0.03 eV, or once they are under 0.35 eV/Å and two steps have gained under 0.03 eV.", "check_against_measurements": {"summary": "This method failed its comparison with measurements on such contacts. Against 47 published barriers of cleanly laid contacts on III–V crystals, nearly all pure metals and two on an antimony-covered face, it was 0.30 eV off (root mean square), and 0.19 eV too low on average. The difference between two contacts on one crystal was 0.22 eV off, which is worse than the 0.17 eV of predicting none, though the difference between two semiconductors under one metal did beat that. These compounds, the ordered alloys and interface energies are unchecked. So these values are this method's, and aren't known to be a real contact's.", "properties": {}}, "notes": ["every interface is clean and at 0 K; the search lets the outer 3 to 4 Å of each crystal mix, which for a reactive metal can take up most or all of the contact, as that may be only 11 Å thick", "the search is short and can miss the lowest arrangement, and the barriers have no image lowering or band bending", "the k-mesh is shifted to leave out the zone's centre, so states at a band's very edge aren't sampled; a negative barrier means that the Fermi level lies in the band, and its size is rough", "VASP supplied the band edges' small steps from the k-mesh to the true extrema, and the spin–orbit shift"], "caution": "Some of these results are doubtful; see the notes after them.", "electron_barrier_eV": 1.24, "hole_barrier_eV": 0.99, "hse06_band_gap_eV": 2.23, "interface_energy_J_per_m2": 0.96, "interface_energy_with_no_reservoir_J_per_m2": 2.25, "values_are": "means over the cells", "cells_without_a_result": 0, "barrier_standard_error_eV": 0.17, "barrier_standard_error_is": "from these cells' scatter", "chemical_potentials_against_the_elements_eV": {"Ga": -0.53, "P": -0.53, "Hf": -1.29, "Ni": -0.65, "Si": -0.65}, "cells": [{"contact_face": "(112)", "contact_strains_percent": [3.5, -0.7], "area_angstrom2": 59.4, "formula": "Ga32Hf12Ni24P36Si20", "electron_barrier_eV": 0.87, "hole_barrier_eV": 1.37, "interface_energy_J_per_m2": 0.97, "k_mesh": [4, 4, 1], "largest_force_eV_per_angstrom": 0.044, "relaxation_settled": true, "thickest_mixed_layer_angstrom": 0.0, "contact_atoms": 56, "contact_atoms_over_3.6_angstrom_from_the_semiconductors": 32, "structure_from_the_learned_potential": {"lattice_angstrom": [[7.707, 0.0, 0.0], [0.0, 7.707, 0.0], [-1.106, 2.712, 35.842]], "species": ["Si", "Si", "Ni", "Ni", "Ni", "Ni", "Hf", "Hf", "Si", "Si", "Si", "Si", "Hf", "Hf", "Ni", "Ni", "Ni", "Ni", "P", "P", "P", "P", "Ga", "Ga", "Ga", "Ga", "P", "P", "P", "P", "Ga", "Ga", "Ga", "Ga", "P", "P", "P", "P", "Ga", "Ga", "Ga", "Ga", "P", "P", "P", "P", "Ga", "Ga", "Ga", "Ga", "P", "P", "P", "P", "Ga", "Ga", "Ga", "Ga", "P", "P", "P", "P", "Ga", "Ga", "Ga", "Ga", "P", "P", "P", "P", "Ga", "Ga", "Ga", "Ga", "P", "P", "P", "P", "Ga", "Ga", "Ga", "Ga", "P", "P", "P", "P", "Ni", "Ni", "Ni", "Ni", "Hf", "Hf", "Si", "Si", "Si", "Si", "Hf", "Hf", "Ni", "Ni", "Ni", "Ni", "Si", "Si", "Si", "Si", "Hf", "Hf", "Ni", "Ni", "Ni", "Ni", "Si", "Si", "Si", "Si", "Hf", "Hf", "Ni", "Ni", "Ni", "Ni", "Si", "Si"], "cartesian_positions_angstrom": [[1.382, 3.351, -14.424], [5.235, 7.205, -14.424], [3.068, 6.951, -13.767], [6.921, 3.098, -13.767], [4.988, 5.032, -13.768], [1.134, 1.178, -13.768], [4.004, 2.124, -13.805], [0.15, 5.978, -13.805], [6.637, 0.928, -13.254], [2.783, 4.782, -13.254], [6.228, 4.303, -12.008], [2.374, 0.45, -12.008], [1.129, 3.118, -11.738], [4.983, 6.973, -11.738], [4.01, 3.938, -11.561], [0.157, 0.084, -11.561], [5.911, 2.102, -11.384], [2.056, 5.956, -11.384], [7.581, 5.749, -10.708], [3.728, 1.895, -10.708], [3.872, 5.497, -10.013], [0.018, 1.643, -10.012], [2.056, 1.957, -8.844], [5.909, 5.81, -8.844], [1.912, 5.792, -8.831], [5.765, 1.938, -8.832], [1.937, 0.014, -7.506], [5.788, 3.868, -7.507], [1.913, 3.867, -7.477], [5.764, 7.721, -7.478], [3.859, 3.877, -6.125], [3.846, -0.019, -6.109], [-0.009, 3.835, -6.11], [0.004, 0.023, -6.126], [3.854, 5.781, -4.769], [3.854, 1.927, -4.769], [0.0, 5.781, -4.769], [0.0, 1.927, -4.769], [5.781, 1.927, -3.406], [5.781, 5.781, -3.406], [1.927, 1.927, -3.406], [1.927, 5.781, -3.406], [5.781, 3.854, -2.044], [5.781, 0.0, -2.044], [1.927, 3.854, -2.044], [1.927, 0.0, -2.044], [0.0, 0.0, -0.681], [0.0, 3.854, -0.681], [3.854, 0.0, -0.681], [3.854, 3.854, -0.681], [0.0, 1.927, 0.681], [0.0, 5.781, 0.681], [3.854, 1.927, 0.681], [3.854, 5.781, 0.681], [1.927, 5.781, 2.044], [1.927, 1.927, 2.044], [5.781, 5.781, 2.044], [5.781, 1.927, 2.044], [1.927, 0.0, 3.406], [1.927, 3.854, 3.406], [5.781, 0.0, 3.406], [5.781, 3.854, 3.406], [3.854, 3.854, 4.769], [3.854, 0.0, 4.769], [7.708, 3.854, 4.769], [7.708, 0.0, 4.769], [3.855, 5.78, 6.12], [3.849, 1.926, 6.159], [7.703, 5.78, 6.159], [7.709, 1.927, 6.12], [1.956, 5.79, 7.478], [5.809, 1.936, 7.479], [1.895, 1.924, 7.5], [5.749, 5.778, 7.5], [5.77, 0.015, 8.846], [1.917, 3.87, 8.846], [5.768, 3.844, 8.877], [1.914, 7.698, 8.877], [7.699, 3.876, 10.202], [3.846, 0.022, 10.202], [7.68, 7.579, 10.215], [3.826, 3.725, 10.216], [4.142, 5.763, 11.381], [0.288, 1.909, 11.381], [3.886, 2.034, 12.08], [0.032, 5.888, 12.08], [7.542, 3.708, 12.759], [3.688, 7.561, 12.76], [5.7, 5.604, 12.928], [1.846, 1.75, 12.928], [2.678, 4.625, 13.104], [6.532, 0.771, 13.104], [5.341, 3.381, 13.375], [1.487, 7.235, 13.376], [1.009, 2.976, 14.625], [4.863, 6.83, 14.625], [3.664, 1.754, 15.173], [7.518, 5.608, 15.174], [4.614, 4.624, 15.136], [0.761, 0.771, 15.137], [6.548, 2.692, 15.138], [2.694, 6.546, 15.138], [2.441, 4.378, 15.794], [6.295, 0.524, 15.794], [5.918, 3.996, 16.886], [2.064, 0.142, 16.886], [0.829, 2.77, 17.469], [4.683, 6.623, 17.469], [5.658, 1.837, 17.485], [1.805, 5.69, 17.485], [3.76, 3.744, 17.477], [7.614, 7.597, 17.477], [7.336, 5.419, 18.002], [3.483, 1.565, 18.002], [3.086, 5.022, 19.209], [6.94, 1.169, 19.209], [5.736, 3.821, 19.74], [1.882, 7.674, 19.741], [2.817, 2.847, 19.727], [6.671, 6.7, 19.727], [0.909, 4.745, 19.735], [4.763, 0.892, 19.735], [4.51, 6.44, 20.326], [0.657, 2.586, 20.326]]}, "structure_relaxed_in_r2scan": {"lattice_angstrom": [[7.707, 0.0, 0.0], [0.0, 7.707, 0.0], [-1.127, 2.714, 35.87]], "species": ["Si", "Si", "Ni", "Ni", "Ni", "Ni", "Hf", "Hf", "Si", "Si", "Si", "Si", "Hf", "Hf", "Ni", "Ni", "Ni", "Ni", "P", "P", "P", "P", "Ga", "Ga", "Ga", "Ga", "P", "P", "P", "P", "Ga", "Ga", "Ga", "Ga", "P", "P", "P", "P", "Ga", "Ga", "Ga", "Ga", "P", "P", "P", "P", "Ga", "Ga", "Ga", "Ga", "P", "P", "P", "P", "Ga", "Ga", "Ga", "Ga", "P", "P", "P", "P", "Ga", "Ga", "Ga", "Ga", "P", "P", "P", "P", "Ga", "Ga", "Ga", "Ga", "P", "P", "P", "P", "Ga", "Ga", "Ga", "Ga", "P", "P", "P", "P", "Ni", "Ni", "Ni", "Ni", "Hf", "Hf", "Si", "Si", "Si", "Si", "Hf", "Hf", "Ni", "Ni", "Ni", "Ni", "Si", "Si", "Si", "Si", "Hf", "Hf", "Ni", "Ni", "Ni", "Ni", "Si", "Si", "Si", "Si", "Hf", "Hf", "Ni", "Ni", "Ni", "Ni", "Si", "Si"], "cartesian_positions_angstrom": [[1.399, 3.355, -14.447], [5.253, 7.209, -14.447], [3.095, 6.967, -13.764], [6.948, 3.114, -13.764], [5.008, 5.036, -13.769], [1.154, 1.183, -13.769], [4.021, 2.14, -13.818], [0.168, 5.993, -13.818], [6.651, 0.938, -13.266], [2.797, 4.792, -13.266], [6.22, 4.268, -12.008], [2.367, 0.414, -12.008], [1.154, 3.078, -11.767], [5.008, 6.932, -11.766], [4.0, 3.936, -11.562], [0.147, 0.082, -11.562], [5.873, 2.043, -11.338], [2.019, 5.896, -11.338], [7.546, 5.735, -10.752], [3.692, 1.881, -10.752], [3.862, 5.494, -10.026], [0.008, 1.64, -10.026], [2.046, 1.976, -8.876], [5.9, 5.83, -8.876], [1.902, 5.788, -8.849], [5.756, 1.935, -8.849], [1.932, 0.022, -7.521], [5.786, 3.875, -7.521], [1.911, 3.87, -7.483], [5.765, 7.724, -7.483], [3.856, 3.876, -6.142], [3.841, -0.021, -6.129], [-0.012, 3.833, -6.129], [0.003, 0.022, -6.142], [3.854, 5.781, -4.769], [3.854, 1.927, -4.769], [0.0, 5.781, -4.769], [0.0, 1.927, -4.769], [5.781, 1.927, -3.406], [5.781, 5.781, -3.406], [1.927, 1.927, -3.406], [1.927, 5.781, -3.406], [5.781, 3.854, -2.044], [5.781, 0.0, -2.044], [1.927, 3.854, -2.044], [1.927, 0.0, -2.044], [0.0, 0.0, -0.681], [0.0, 3.854, -0.681], [3.854, 0.0, -0.681], [3.854, 3.854, -0.681], [0.0, 1.927, 0.681], [0.0, 5.781, 0.681], [3.854, 1.927, 0.681], [3.854, 5.781, 0.681], [1.927, 5.781, 2.044], [1.927, 1.927, 2.044], [5.781, 5.781, 2.044], [5.781, 1.927, 2.044], [1.927, 0.0, 3.406], [1.927, 3.854, 3.406], [5.781, 0.0, 3.406], [5.781, 3.854, 3.406], [3.854, 3.854, 4.769], [3.854, 0.0, 4.769], [7.708, 3.854, 4.769], [7.708, 0.0, 4.769], [3.858, 5.78, 6.115], [3.847, 1.926, 6.152], [7.7, 5.78, 6.152], [7.712, 1.926, 6.115], [1.955, 5.792, 7.489], [5.809, 1.938, 7.489], [1.895, 1.922, 7.512], [5.748, 5.776, 7.512], [5.764, 0.016, 8.848], [1.91, 3.87, 8.847], [5.76, 3.844, 8.886], [1.907, 7.698, 8.886], [7.701, 3.879, 10.215], [3.848, 0.026, 10.215], [7.658, 7.582, 10.239], [3.805, 3.728, 10.239], [4.145, 5.767, 11.386], [0.292, 1.913, 11.386], [3.904, 2.08, 12.115], [0.05, 5.933, 12.115], [7.595, 3.752, 12.703], [3.742, 7.606, 12.703], [5.702, 5.624, 12.923], [1.848, 1.77, 12.923], [2.712, 4.615, 13.127], [6.566, 0.761, 13.127], [5.372, 3.403, 13.368], [1.518, 7.257, 13.368], [0.996, 2.974, 14.628], [4.85, 6.827, 14.628], [3.648, 1.749, 15.178], [7.502, 5.603, 15.178], [4.605, 4.617, 15.129], [0.751, 0.763, 15.129], [6.528, 2.677, 15.124], [2.674, 6.53, 15.124], [2.432, 4.372, 15.807], [6.286, 0.518, 15.807], [5.917, 3.989, 16.887], [2.063, 0.135, 16.887], [0.822, 2.757, 17.48], [4.675, 6.611, 17.48], [5.669, 1.833, 17.506], [1.815, 5.686, 17.506], [3.76, 3.741, 17.479], [7.614, 7.595, 17.479], [7.342, 5.409, 18.002], [3.488, 1.555, 18.002], [3.092, 5.013, 19.228], [6.946, 1.159, 19.228], [5.743, 3.826, 19.75], [1.889, 7.68, 19.75], [2.814, 2.833, 19.724], [6.668, 6.686, 19.724], [0.906, 4.742, 19.751], [4.76, 0.888, 19.751], [4.511, 6.439, 20.343], [0.657, 2.586, 20.343]]}}, {"contact_face": "(001)", "contact_strains_percent": [3.5, 3.5], "area_angstrom2": 59.4, "formula": "Ga32Hf16Ni24P36Si24", "electron_barrier_eV": 1.67, "hole_barrier_eV": 0.56, "interface_energy_J_per_m2": 0.74, "k_mesh": [4, 4, 1], "largest_force_eV_per_angstrom": 0.065, "relaxation_settled": true, "thickest_mixed_layer_angstrom": 0.0, "contact_atoms": 64, "contact_atoms_over_3.6_angstrom_from_the_semiconductors": 48, "structure_from_the_learned_potential": {"lattice_angstrom": [[7.707, 0.0, 0.0], [0.0, 7.707, 0.0], [3.815, -3.829, 39.003]], "species": ["Ni", "Ni", "Ni", "Ni", "Ni", "Ni", "Ni", "Ni", "Si", "Si", "Si", "Si", "Hf", "Hf", "Hf", "Hf", "P", "P", "P", "P", "Ga", "Ga", "Ga", "Ga", "P", "P", "P", "P", "Ga", "Ga", "Ga", "Ga", "P", "P", "P", "P", "Ga", "Ga", "Ga", "Ga", "P", "P", "P", "P", "Ga", "Ga", "Ga", "Ga", "P", "P", "P", "P", "Ga", "Ga", "Ga", "Ga", "P", "P", "P", "P", "Ga", "Ga", "Ga", "Ga", "P", "P", "P", "P", "Ga", "Ga", "Ga", "Ga", "P", "P", "P", "P", "Ga", "Ga", "Ga", "Ga", "P", "P", "P", "P", "Hf", "Hf", "Hf", "Hf", "Si", "Si", "Si", "Si", "Ni", "Ni", "Ni", "Ni", "Ni", "Ni", "Ni", "Ni", "Si", "Si", "Si", "Si", "Hf", "Hf", "Hf", "Hf", "Si", "Si", "Si", "Si", "Ni", "Ni", "Ni", "Ni", "Ni", "Ni", "Ni", "Ni", "Si", "Si", "Si", "Si", "Hf", "Hf", "Hf", "Hf", "Si", "Si", "Si", "Si"], "cartesian_positions_angstrom": [[0.03, 1.917, -14.201], [3.883, 1.917, -14.201], [3.883, 5.771, -14.201], [0.03, 5.771, -14.201], [1.958, 7.7, -14.166], [1.958, 3.846, -14.166], [5.812, 3.846, -14.166], [5.812, 7.7, -14.166], [1.957, 1.92, -12.908], [5.81, 1.92, -12.908], [1.957, 5.774, -12.908], [5.81, 5.774, -12.908], [3.883, 7.705, -12.056], [3.883, 3.851, -12.056], [0.029, 7.705, -12.056], [0.029, 3.851, -12.056], [3.851, 1.928, -10.259], [-0.002, 1.928, -10.259], [-0.002, 5.781, -10.259], [3.851, 5.781, -10.259], [5.78, 1.927, -8.88], [5.779, 5.781, -8.88], [1.926, 5.781, -8.88], [1.926, 1.927, -8.88], [5.782, 3.853, -7.498], [5.782, -0.001, -7.498], [1.928, 3.852, -7.498], [1.928, -0.001, -7.498], [3.858, 3.854, -6.143], [3.858, 0.0, -6.143], [0.004, 3.854, -6.143], [0.004, 0.0, -6.143], [3.854, 5.781, -4.769], [3.854, 1.927, -4.769], [0.0, 5.781, -4.769], [0.0, 1.927, -4.769], [5.781, 1.927, -3.406], [5.781, 5.781, -3.406], [1.927, 1.927, -3.406], [1.927, 5.781, -3.406], [5.781, 3.854, -2.044], [5.781, 0.0, -2.044], [1.927, 3.854, -2.044], [1.927, 0.0, -2.044], [0.0, 0.0, -0.681], [0.0, 3.854, -0.681], [3.854, 0.0, -0.681], [3.854, 3.854, -0.681], [0.0, 1.927, 0.681], [0.0, 5.781, 0.681], [3.854, 1.927, 0.681], [3.854, 5.781, 0.681], [1.927, 5.781, 2.044], [1.927, 1.927, 2.044], [5.781, 5.781, 2.044], [5.781, 1.927, 2.044], [1.927, 0.0, 3.406], [1.927, 3.854, 3.406], [5.781, 0.0, 3.406], [5.781, 3.854, 3.406], [3.854, 3.854, 4.769], [3.854, 0.0, 4.769], [7.708, 3.854, 4.769], [7.708, 0.0, 4.769], [3.851, 5.78, 6.124], [3.851, 1.926, 6.123], [7.707, 5.78, 6.126], [7.707, 1.926, 6.125], [1.927, 5.781, 7.504], [1.927, 1.928, 7.502], [5.78, 5.781, 7.502], [5.78, 1.928, 7.5], [1.926, 3.853, 8.855], [1.926, 7.708, 8.855], [5.78, 3.853, 8.853], [5.781, 7.708, 8.853], [3.854, 3.851, 10.238], [3.855, 7.704, 10.238], [-0.0, 3.851, 10.239], [-0.0, 7.704, 10.239], [7.702, 5.777, 11.617], [3.848, 5.777, 11.617], [3.848, 1.923, 11.617], [7.702, 1.923, 11.617], [1.921, 5.802, 13.419], [5.775, 5.802, 13.419], [5.775, 1.948, 13.419], [1.921, 1.948, 13.419], [7.703, 0.018, 14.263], [7.703, 3.872, 14.263], [3.85, 0.018, 14.263], [3.85, 3.872, 14.263], [1.923, 0.02, 15.521], [5.777, 3.874, 15.521], [1.923, 3.874, 15.52], [5.777, 0.02, 15.52], [7.702, 5.798, 15.559], [7.702, 1.944, 15.559], [3.848, 5.798, 15.559], [3.848, 1.944, 15.559], [1.921, 5.801, 16.711], [1.921, 1.947, 16.711], [5.775, 5.801, 16.711], [5.775, 1.947, 16.711], [7.702, 0.017, 17.86], [7.702, 3.871, 17.86], [3.848, 0.017, 17.86], [3.848, 3.871, 17.86], [1.92, 5.796, 19.013], [1.92, 1.942, 19.013], [5.773, 5.796, 19.013], [5.773, 1.942, 19.013], [7.7, 5.799, 20.18], [7.7, 1.945, 20.18], [3.847, 5.799, 20.18], [3.847, 1.945, 20.18], [1.921, 0.016, 20.181], [1.921, 3.87, 20.181], [5.774, 0.016, 20.181], [5.774, 3.87, 20.181], [7.702, 0.018, 21.348], [7.702, 3.872, 21.348], [3.848, 0.018, 21.348], [3.848, 3.872, 21.348], [5.774, 1.944, 22.498], [5.774, 5.797, 22.498], [1.92, 1.944, 22.498], [1.92, 5.797, 22.498], [7.7, 0.014, 23.65], [7.7, 3.868, 23.65], [3.846, 0.014, 23.65], [3.846, 3.868, 23.65]]}, "structure_relaxed_in_r2scan": {"lattice_angstrom": [[7.707, 0.0, 0.0], [0.0, 7.707, 0.0], [3.806, -3.829, 38.942]], "species": ["Ni", "Ni", "Ni", "Ni", "Ni", "Ni", "Ni", "Ni", "Si", "Si", "Si", "Si", "Hf", "Hf", "Hf", "Hf", "P", "P", "P", "P", "Ga", "Ga", "Ga", "Ga", "P", "P", "P", "P", "Ga", "Ga", "Ga", "Ga", "P", "P", "P", "P", "Ga", "Ga", "Ga", "Ga", "P", "P", "P", "P", "Ga", "Ga", "Ga", "Ga", "P", "P", "P", "P", "Ga", "Ga", "Ga", "Ga", "P", "P", "P", "P", "Ga", "Ga", "Ga", "Ga", "P", "P", "P", "P", "Ga", "Ga", "Ga", "Ga", "P", "P", "P", "P", "Ga", "Ga", "Ga", "Ga", "P", "P", "P", "P", "Hf", "Hf", "Hf", "Hf", "Si", "Si", "Si", "Si", "Ni", "Ni", "Ni", "Ni", "Ni", "Ni", "Ni", "Ni", "Si", "Si", "Si", "Si", "Hf", "Hf", "Hf", "Hf", "Si", "Si", "Si", "Si", "Ni", "Ni", "Ni", "Ni", "Ni", "Ni", "Ni", "Ni", "Si", "Si", "Si", "Si", "Hf", "Hf", "Hf", "Hf", "Si", "Si", "Si", "Si"], "cartesian_positions_angstrom": [[0.033, 1.923, -14.197], [3.887, 1.923, -14.197], [3.887, 5.777, -14.197], [0.033, 5.777, -14.197], [1.966, 7.703, -14.134], [1.966, 3.849, -14.134], [5.82, 3.849, -14.134], [5.82, 7.703, -14.134], [1.962, 1.922, -12.908], [5.816, 1.922, -12.908], [1.962, 5.776, -12.908], [5.816, 5.776, -12.908], [3.891, 7.705, -12.064], [3.891, 3.851, -12.064], [0.037, 7.705, -12.064], [0.037, 3.851, -12.064], [3.85, 1.924, -10.271], [-0.004, 1.924, -10.271], [-0.004, 5.778, -10.271], [3.85, 5.778, -10.271], [5.779, 1.926, -8.871], [5.779, 5.779, -8.871], [1.925, 5.779, -8.871], [1.925, 1.926, -8.871], [5.779, 3.853, -7.504], [5.779, -0.001, -7.504], [1.926, 3.853, -7.504], [1.926, -0.001, -7.504], [3.853, 3.854, -6.136], [3.853, -0.0, -6.136], [-0.001, 3.854, -6.136], [-0.001, -0.0, -6.136], [3.854, 5.781, -4.769], [3.854, 1.927, -4.769], [0.0, 5.781, -4.769], [0.0, 1.927, -4.769], [5.781, 1.927, -3.406], [5.781, 5.781, -3.406], [1.927, 1.927, -3.406], [1.927, 5.781, -3.406], [5.781, 3.854, -2.044], [5.781, 0.0, -2.044], [1.927, 3.854, -2.044], [1.927, 0.0, -2.044], [0.0, 0.0, -0.681], [0.0, 3.854, -0.681], [3.854, 0.0, -0.681], [3.854, 3.854, -0.681], [0.0, 1.927, 0.681], [0.0, 5.781, 0.681], [3.854, 1.927, 0.681], [3.854, 5.781, 0.681], [1.927, 5.781, 2.044], [1.927, 1.927, 2.044], [5.781, 5.781, 2.044], [5.781, 1.927, 2.044], [1.927, 0.0, 3.406], [1.927, 3.854, 3.406], [5.781, 0.0, 3.406], [5.781, 3.854, 3.406], [3.854, 3.854, 4.769], [3.854, 0.0, 4.769], [7.708, 3.854, 4.769], [7.708, 0.0, 4.769], [3.853, 5.78, 6.14], [3.853, 1.926, 6.14], [7.706, 5.78, 6.14], [7.706, 1.926, 6.14], [1.926, 5.779, 7.508], [1.926, 1.925, 7.509], [5.78, 5.779, 7.508], [5.78, 1.925, 7.509], [1.925, 3.852, 8.878], [1.925, 7.705, 8.878], [5.778, 3.852, 8.878], [5.778, 7.705, 8.878], [3.852, 3.852, 10.245], [3.852, 7.705, 10.245], [-0.002, 3.852, 10.245], [-0.002, 7.705, 10.245], [7.704, 5.777, 11.647], [3.85, 5.777, 11.647], [3.85, 1.923, 11.648], [7.704, 1.923, 11.648], [1.923, 5.801, 13.442], [5.777, 5.801, 13.442], [5.777, 1.947, 13.442], [1.923, 1.947, 13.442], [7.702, 0.019, 14.288], [7.702, 3.873, 14.288], [3.848, 0.019, 14.288], [3.848, 3.873, 14.288], [1.922, 0.021, 15.514], [5.775, 3.874, 15.514], [1.922, 3.874, 15.514], [5.775, 0.021, 15.514], [7.703, 5.798, 15.577], [7.703, 1.944, 15.577], [3.849, 5.798, 15.577], [3.849, 1.944, 15.577], [1.922, 5.801, 16.69], [1.922, 1.948, 16.69], [5.776, 5.801, 16.69], [5.776, 1.948, 16.69], [7.701, 0.018, 17.831], [7.701, 3.872, 17.831], [3.848, 0.018, 17.831], [3.848, 3.872, 17.831], [1.921, 5.8, 18.997], [1.921, 1.947, 18.997], [5.775, 5.8, 18.997], [5.775, 1.947, 18.997], [7.702, 5.801, 20.164], [7.702, 1.947, 20.164], [3.848, 5.801, 20.164], [3.848, 1.947, 20.164], [1.92, 0.02, 20.164], [1.92, 3.874, 20.164], [5.774, 0.02, 20.164], [5.774, 3.874, 20.164], [7.7, 0.02, 21.33], [7.7, 3.874, 21.33], [3.847, 0.02, 21.33], [3.847, 3.874, 21.33], [5.771, 1.946, 22.494], [5.771, 5.8, 22.494], [1.917, 1.946, 22.494], [1.917, 5.8, 22.494], [7.7, 0.021, 23.635], [7.7, 3.874, 23.635], [3.846, 0.021, 23.635], [3.846, 3.874, 23.635]]}}, {"contact_face": "(001)", "contact_strains_percent": [3.5, 3.5], "area_angstrom2": 74.3, "formula": "Ga40Hf20Ni30P44Si29", "electron_barrier_eV": 1.3, "hole_barrier_eV": 0.93, "interface_energy_J_per_m2": 1.01, "rough_electron_barriers_at_the_semiconductors_upper_and_lower_faces_from_the_field_in_its_middle_eV": [1.42, 1.19], "k_mesh": [4, 4, 1], "largest_force_eV_per_angstrom": 0.074, "relaxation_settled": true, "thickest_mixed_layer_angstrom": 0.6, "contact_atoms": 79, "contact_atoms_over_3.6_angstrom_from_the_semiconductors": 56, "structure_from_the_learned_potential": {"lattice_angstrom": [[3.854, 7.707, 0.0], [-7.707, 3.854, 0.0], [-1.324, 1.735, 38.143]], "species": ["Ni", "Ni", "Ni", "Ni", "Ni", "Ni", "Ni", "Ni", "Ni", "Ni", "Si", "Si", "Si", "Si", "Si", "Hf", "Hf", "Hf", "Hf", "Hf", "P", "P", "P", "P", "P", "Ga", "Ga", "Ga", "Ga", "Ga", "P", "P", "P", "P", "P", "Ga", "Ga", "Ga", "Ga", "Ga", "P", "P", "P", "P", "P", "Ga", "Ga", "Ga", "Ga", "Ga", "P", "P", "P", "P", "P", "Ga", "Ga", "Ga", "Ga", "Ga", "P", "P", "P", "P", "P", "Ga", "Ga", "Ga", "Ga", "Ga", "P", "P", "P", "P", "P", "Ga", "Ga", "Ga", "Ga", "Ga", "P", "P", "P", "P", "P", "Ga", "Ga", "Ga", "Ga", "Ga", "P", "P", "P", "P", "P", "Ga", "Ga", "Ga", "Ga", "Ga", "P", "P", "P", "Hf", "Hf", "Hf", "Hf", "Hf", "P", "Si", "Si", "Si", "Si", "Ni", "Ni", "Ni", "Ni", "Ni", "Ni", "Ni", "Ni", "Ni", "Ni", "Si", "Si", "Si", "Si", "Si", "Hf", "Hf", "Hf", "Hf", "Hf", "Si", "Si", "Si", "Si", "Si", "Ni", "Ni", "Ni", "Ni", "Ni", "Ni", "Ni", "Ni", "Ni", "Ni", "Si", "Si", "Si", "Si", "Si", "Hf", "Hf", "Hf", "Hf", "Hf", "Si", "Si", "Si", "Si", "Si"], "cartesian_positions_angstrom": [[0.686, 1.597, -14.003], [-0.759, 9.973, -13.999], [-3.567, 10.364, -13.987], [-4.192, 5.071, -13.978], [-1.962, 1.934, -13.916], [-1.567, 4.642, -13.882], [-3.882, 7.705, -13.848], [1.491, 6.929, -13.89], [1.082, 4.243, -13.862], [-1.152, 7.325, -13.845], [-5.81, 3.866, -13.028], [2.626, 5.372, -12.743], [-2.686, 6.201, -12.702], [-0.457, 3.074, -12.735], [0.39, 8.495, -12.733], [-0.688, 0.371, -11.822], [-3.24, 3.484, -11.82], [-2.339, 9.033, -11.71], [-5.436, 6.417, -11.709], [-0.023, 5.772, -11.622], [-5.829, 3.867, -10.816], [-4.86, 9.522, -10.543], [-2.926, 5.828, -10.51], [-0.252, 2.871, -10.5], [0.223, 8.714, -10.494], [-5.645, 5.904, -8.988], [-2.062, 9.503, -8.989], [-1.927, 1.932, -8.926], [-1.335, 5.808, -8.736], [1.309, 5.756, -8.729], [1.947, 7.713, -7.535], [-5.774, 3.85, -7.621], [-1.948, 3.851, -7.529], [-1.882, 7.693, -7.435], [1.882, 3.866, -7.439], [0.035, 7.738, -6.1], [-3.9, 3.858, -6.158], [-3.855, 7.708, -6.123], [0.051, -0.003, -6.164], [-0.033, 3.824, -6.101], [-3.854, 1.927, -4.769], [-3.854, 5.781, -4.769], [-3.854, 9.634, -4.769], [0.0, 1.927, -4.769], [0.0, 5.781, -4.769], [1.927, 5.781, -3.406], [-1.927, 1.927, -3.406], [-1.927, 5.781, -3.406], [-1.927, 9.634, -3.406], [-5.781, 5.781, -3.406], [1.927, 7.708, -2.044], [-1.927, 3.854, -2.044], [-1.927, 7.708, -2.044], [-5.781, 3.854, -2.044], [1.927, 3.854, -2.044], [-3.854, 7.708, -0.681], [0.0, 0.0, -0.681], [0.0, 3.854, -0.681], [0.0, 7.708, -0.681], [-3.854, 3.854, -0.681], [-3.854, 9.634, 0.681], [0.0, 1.927, 0.681], [0.0, 5.781, 0.681], [0.0, 9.634, 0.681], [-3.854, 5.781, 0.681], [-1.927, 5.781, 2.044], [-1.927, 9.634, 2.044], [-5.781, 5.781, 2.044], [1.927, 5.781, 2.044], [-1.927, 1.927, 2.044], [-1.927, 7.708, 3.406], [-5.781, 3.854, 3.406], [1.927, 3.854, 3.406], [1.927, 7.708, 3.406], [-1.927, 3.854, 3.406], [0.0, 3.854, 4.769], [0.0, 7.708, 4.769], [-3.854, 3.854, 4.769], [-3.854, 7.708, 4.769], [-3.854, 11.561, 4.769], [-0.002, 5.789, 6.16], [-0.03, 9.629, 6.129], [-3.744, 5.779, 6.11], [-3.914, 9.632, 6.145], [-0.026, 1.925, 6.112], [-5.712, 5.777, 7.326], [-1.986, 9.592, 7.475], [-1.968, 1.928, 7.497], [1.882, 5.83, 7.571], [-1.869, 5.795, 7.606], [-5.794, 3.884, 8.687], [-5.759, 7.629, 8.736], [-1.928, 3.808, 8.97], [-1.882, 7.745, 8.969], [1.821, 7.793, 8.995], [0.041, 0.519, 10.035], [0.097, 3.146, 10.071], [-3.996, 3.408, 10.127], [-3.901, 7.738, 10.221], [-0.121, 8.321, 10.548], [-4.328, 5.325, 11.633], [-3.408, 10.383, 11.643], [0.815, 4.678, 11.744], [-4.761, 2.517, 12.773], [0.652, 1.765, 12.816], [-1.75, 4.816, 12.876], [1.32, 7.094, 12.855], [-4.153, 7.946, 12.89], [-2.065, 2.125, 13.35], [-1.396, 7.524, 13.396], [-3.661, 10.63, 13.844], [-4.389, 5.181, 13.868], [0.88, 4.429, 13.958], [0.204, 8.694, 14.775], [-1.031, 0.644, 14.865], [-3.209, 3.552, 14.893], [-2.447, 9.03, 14.898], [-0.689, 3.166, 14.913], [-2.832, 6.418, 14.928], [-0.266, 6.119, 14.936], [-5.591, 6.722, 14.989], [-5.955, 4.045, 14.988], [2.476, 5.628, 14.994], [-4.786, 2.476, 16.098], [0.544, 1.715, 16.119], [-1.733, 4.814, 16.068], [-4.026, 7.924, 16.098], [1.319, 7.202, 16.103], [-2.131, 2.122, 17.26], [-4.438, 5.204, 17.259], [0.95, 4.443, 17.244], [-1.354, 7.525, 17.256], [-3.67, 10.6, 17.252], [-4.824, 2.507, 18.399], [0.562, 1.74, 18.416], [-1.74, 4.821, 18.379], [-4.054, 7.907, 18.401], [1.339, 7.146, 18.402], [-3.281, 3.669, 19.557], [-5.598, 6.755, 19.569], [-0.204, 5.98, 19.56], [-2.511, 9.058, 19.568], [-0.973, 0.578, 19.584], [0.179, 8.676, 19.577], [-5.981, 4.048, 19.573], [-0.587, 3.292, 19.575], [-2.89, 6.365, 19.558], [2.496, 5.598, 19.56], [-2.132, 2.129, 20.728], [-4.433, 5.212, 20.725], [0.96, 4.45, 20.74], [-1.358, 7.517, 20.743], [-3.67, 10.593, 20.742], [0.571, 1.739, 21.879], [-1.742, 4.83, 21.872], [-4.047, 7.906, 21.876], [1.33, 7.128, 21.881], [-4.831, 2.501, 21.873], [-2.168, 2.118, 23.025], [-4.408, 5.217, 23.024], [0.958, 4.48, 23.043], [-1.364, 7.52, 23.041], [-3.672, 10.555, 23.044]]}, "structure_relaxed_in_r2scan": {"lattice_angstrom": [[3.854, 7.707, 0.0], [-7.707, 3.854, 0.0], [-1.325, 1.744, 38.181]], "species": ["Ni", "Ni", "Ni", "Ni", "Ni", "Ni", "Ni", "Ni", "Ni", "Ni", "Si", "Si", "Si", "Si", "Si", "Hf", "Hf", "Hf", "Hf", "Hf", "P", "P", "P", "P", "P", "Ga", "Ga", "Ga", "Ga", "Ga", "P", "P", "P", "P", "P", "Ga", "Ga", "Ga", "Ga", "Ga", "P", "P", "P", "P", "P", "Ga", "Ga", "Ga", "Ga", "Ga", "P", "P", "P", "P", "P", "Ga", "Ga", "Ga", "Ga", "Ga", "P", "P", "P", "P", "P", "Ga", "Ga", "Ga", "Ga", "Ga", "P", "P", "P", "P", "P", "Ga", "Ga", "Ga", "Ga", "Ga", "P", "P", "P", "P", "P", "Ga", "Ga", "Ga", "Ga", "Ga", "P", "P", "P", "P", "P", "Ga", "Ga", "Ga", "Ga", "Ga", "P", "P", "P", "Hf", "Hf", "Hf", "Hf", "Hf", "P", "Si", "Si", "Si", "Si", "Ni", "Ni", "Ni", "Ni", "Ni", "Ni", "Ni", "Ni", "Ni", "Ni", "Si", "Si", "Si", "Si", "Si", "Hf", "Hf", "Hf", "Hf", "Hf", "Si", "Si", "Si", "Si", "Si", "Ni", "Ni", "Ni", "Ni", "Ni", "Ni", "Ni", "Ni", "Ni", "Ni", "Si", "Si", "Si", "Si", "Si", "Hf", "Hf", "Hf", "Hf", "Hf", "Si", "Si", "Si", "Si", "Si"], "cartesian_positions_angstrom": [[0.673, 1.606, -14.022], [-0.737, 9.959, -14.02], [-3.59, 10.352, -13.991], [-4.177, 5.074, -13.99], [-1.965, 1.929, -13.911], [-1.567, 4.654, -13.88], [-3.881, 7.707, -13.854], [1.492, 6.919, -13.886], [1.078, 4.24, -13.866], [-1.15, 7.325, -13.842], [-5.811, 3.862, -13.049], [2.619, 5.354, -12.722], [-2.69, 6.212, -12.69], [-0.462, 3.084, -12.724], [0.394, 8.478, -12.713], [-0.645, 0.38, -11.831], [-3.277, 3.478, -11.829], [-2.334, 9.063, -11.74], [-5.444, 6.381, -11.746], [-0.018, 5.762, -11.616], [-5.822, 3.866, -10.82], [-4.85, 9.598, -10.534], [-2.926, 5.775, -10.504], [-0.216, 2.885, -10.485], [0.184, 8.718, -10.471], [-5.623, 5.912, -8.981], [-2.085, 9.498, -8.979], [-1.928, 1.933, -8.942], [-1.338, 5.801, -8.738], [1.316, 5.763, -8.734], [1.939, 7.719, -7.526], [-5.776, 3.852, -7.621], [-1.94, 3.845, -7.52], [-1.882, 7.691, -7.439], [1.88, 3.87, -7.444], [0.035, 7.742, -6.1], [-3.894, 3.859, -6.161], [-3.855, 7.708, -6.123], [0.042, -0.005, -6.165], [-0.035, 3.819, -6.1], [-3.854, 1.927, -4.769], [-3.854, 5.781, -4.769], [-3.854, 9.634, -4.769], [0.0, 1.927, -4.769], [0.0, 5.781, -4.769], [1.927, 5.781, -3.406], [-1.927, 1.927, -3.406], [-1.927, 5.781, -3.406], [-1.927, 9.634, -3.406], [-5.781, 5.781, -3.406], [1.927, 7.708, -2.044], [-1.927, 3.854, -2.044], [-1.927, 7.708, -2.044], [-5.781, 3.854, -2.044], [1.927, 3.854, -2.044], [-3.854, 7.708, -0.681], [0.0, 0.0, -0.681], [0.0, 3.854, -0.681], [0.0, 7.708, -0.681], [-3.854, 3.854, -0.681], [-3.854, 9.634, 0.681], [0.0, 1.927, 0.681], [0.0, 5.781, 0.681], [0.0, 9.634, 0.681], [-3.854, 5.781, 0.681], [-1.927, 5.781, 2.044], [-1.927, 9.634, 2.044], [-5.781, 5.781, 2.044], [1.927, 5.781, 2.044], [-1.927, 1.927, 2.044], [-1.927, 7.708, 3.406], [-5.781, 3.854, 3.406], [1.927, 3.854, 3.406], [1.927, 7.708, 3.406], [-1.927, 3.854, 3.406], [0.0, 3.854, 4.769], [0.0, 7.708, 4.769], [-3.854, 3.854, 4.769], [-3.854, 7.708, 4.769], [-3.854, 11.561, 4.769], [-0.004, 5.788, 6.154], [-0.035, 9.632, 6.121], [-3.737, 5.78, 6.105], [-3.912, 9.632, 6.138], [-0.019, 1.924, 6.11], [-5.7, 5.774, 7.317], [-1.988, 9.595, 7.469], [-1.969, 1.923, 7.48], [1.883, 5.831, 7.56], [-1.866, 5.793, 7.606], [-5.782, 3.889, 8.679], [-5.756, 7.625, 8.723], [-1.924, 3.801, 8.944], [-1.88, 7.75, 8.973], [1.821, 7.788, 8.97], [0.037, 0.503, 10.016], [0.096, 3.138, 10.049], [-3.97, 3.41, 10.121], [-3.907, 7.741, 10.2], [-0.089, 8.327, 10.533], [-4.34, 5.346, 11.622], [-3.378, 10.36, 11.605], [0.789, 4.67, 11.731], [-4.765, 2.547, 12.774], [0.655, 1.79, 12.798], [-1.756, 4.833, 12.895], [1.311, 7.087, 12.867], [-4.158, 7.932, 12.897], [-2.078, 2.135, 13.381], [-1.412, 7.511, 13.526], [-3.669, 10.637, 13.806], [-4.412, 5.178, 13.867], [0.894, 4.43, 13.956], [0.212, 8.702, 14.763], [-1.037, 0.643, 14.858], [-3.22, 3.576, 14.907], [-2.472, 9.059, 14.897], [-0.678, 3.173, 14.913], [-2.868, 6.391, 14.964], [-0.255, 6.085, 14.958], [-5.61, 6.709, 14.993], [-5.976, 4.037, 14.981], [2.469, 5.652, 14.976], [-4.79, 2.475, 16.098], [0.535, 1.706, 16.138], [-1.735, 4.805, 16.1], [-4.052, 7.937, 16.098], [1.313, 7.208, 16.113], [-2.123, 2.139, 17.286], [-4.451, 5.21, 17.284], [0.952, 4.438, 17.271], [-1.372, 7.531, 17.246], [-3.681, 10.603, 17.273], [-4.826, 2.509, 18.398], [0.559, 1.738, 18.435], [-1.738, 4.826, 18.408], [-4.056, 7.916, 18.408], [1.335, 7.151, 18.408], [-3.285, 3.668, 19.567], [-5.597, 6.76, 19.584], [-0.206, 5.993, 19.578], [-2.51, 9.067, 19.579], [-0.981, 0.578, 19.604], [0.17, 8.677, 19.594], [-5.975, 4.048, 19.59], [-0.59, 3.29, 19.604], [-2.892, 6.375, 19.57], [2.492, 5.605, 19.574], [-2.141, 2.128, 20.746], [-4.429, 5.215, 20.738], [0.956, 4.453, 20.751], [-1.365, 7.524, 20.768], [-3.671, 10.6, 20.758], [0.564, 1.746, 21.871], [-1.738, 4.824, 21.867], [-4.059, 7.918, 21.883], [1.336, 7.132, 21.884], [-4.836, 2.51, 21.873], [-2.178, 2.123, 23.049], [-4.394, 5.228, 23.043], [0.958, 4.486, 23.067], [-1.365, 7.529, 23.071], [-3.672, 10.564, 23.071]]}}, {"contact_face": "(101)", "contact_strains_percent": [5.6, -2.4], "area_angstrom2": 59.4, "formula": "Ga32Hf13Ni24P36Si18", "electron_barrier_eV": 1.12, "hole_barrier_eV": 1.11, "interface_energy_J_per_m2": 1.12, "rough_electron_barriers_at_the_semiconductors_upper_and_lower_faces_from_the_field_in_its_middle_eV": [1.05, 1.2], "depth_of_the_deepest_atom_whose_bonding_differs_from_the_bulks_angstrom": 4.1, "k_mesh": [4, 4, 1], "largest_force_eV_per_angstrom": 0.109, "relaxation_settled": true, "thickest_mixed_layer_angstrom": 1.3, "contact_atoms": 55, "contact_atoms_over_3.6_angstrom_from_the_semiconductors": 30, "structure_from_the_learned_potential": {"lattice_angstrom": [[7.707, 0.0, 0.0], [0.0, 7.707, 0.0], [-0.617, 0.14, 35.471]], "species": ["Si", "Si", "Si", "Si", "Si", "Si", "Ni", "Ni", "Ni", "Hf", "Hf", "Hf", "Ni", "Ni", "P", "P", "P", "Hf", "P", "Ni", "Ga", "Ga", "Ga", "Ga", "P", "P", "P", "P", "Ga", "Ga", "Ga", "Ga", "P", "P", "P", "P", "Ga", "Ga", "Ga", "Ga", "P", "P", "P", "P", "Ga", "Ga", "Ga", "Ga", "P", "P", "P", "P", "Ga", "Ga", "Ga", "Ga", "P", "P", "P", "P", "Ga", "Ga", "Ga", "Ga", "P", "P", "P", "P", "Ga", "Ga", "Ga", "Ga", "P", "P", "P", "P", "Ga", "Ga", "Ga", "Ga", "P", "P", "P", "P", "Ni", "Ni", "Ni", "Hf", "Hf", "Hf", "Ni", "Ni", "Ni", "Si", "Si", "Si", "Si", "Si", "Si", "Ni", "Ni", "Ni", "Hf", "Hf", "Hf", "Ni", "Ni", "Ni", "Si", "Si", "Si", "Si", "Si", "Si", "Ni", "Ni", "Ni", "Hf", "Hf", "Hf", "Ni", "Ni", "Ni"], "cartesian_positions_angstrom": [[0.753, 0.617, -14.014], [3.34, 5.71, -14.023], [5.93, 3.185, -13.982], [2.386, 2.105, -13.19], [4.891, 7.297, -13.191], [7.441, 4.789, -13.109], [1.916, 4.305, -12.892], [7.07, 6.96, -12.715], [4.605, 1.786, -12.626], [2.332, 7.24, -11.996], [4.865, 4.75, -11.928], [7.542, 2.269, -11.873], [2.732, 2.043, -10.93], [7.601, 5.391, -10.7], [0.176, 7.606, -10.727], [1.538, 3.936, -10.826], [4.914, 2.574, -10.515], [5.384, 0.051, -10.495], [3.635, 6.066, -10.006], [3.293, 3.952, -9.503], [6.01, 5.464, -8.959], [1.455, 1.897, -8.877], [1.481, 5.738, -8.829], [6.616, 2.041, -8.683], [5.782, 7.657, -7.674], [1.953, 3.812, -7.469], [1.86, 7.685, -7.527], [5.79, 3.804, -7.377], [3.825, 3.851, -6.078], [3.851, -0.003, -6.214], [0.026, 3.871, -6.068], [-0.027, -0.007, -6.154], [3.854, 5.781, -4.769], [3.854, 1.927, -4.769], [0.0, 5.781, -4.769], [0.0, 1.927, -4.769], [5.781, 1.927, -3.406], [5.781, 5.781, -3.406], [1.927, 1.927, -3.406], [1.927, 5.781, -3.406], [5.781, 3.854, -2.044], [5.781, 0.0, -2.044], [1.927, 3.854, -2.044], [1.927, 0.0, -2.044], [0.0, 0.0, -0.681], [0.0, 3.854, -0.681], [3.854, 0.0, -0.681], [3.854, 3.854, -0.681], [0.0, 1.927, 0.681], [0.0, 5.781, 0.681], [3.854, 1.927, 0.681], [3.854, 5.781, 0.681], [1.927, 5.781, 2.044], [1.927, 1.927, 2.044], [5.781, 5.781, 2.044], [5.781, 1.927, 2.044], [1.927, 0.0, 3.406], [1.927, 3.854, 3.406], [5.781, 0.0, 3.406], [5.781, 3.854, 3.406], [3.854, 3.854, 4.769], [3.854, 0.0, 4.769], [7.708, 3.854, 4.769], [7.708, 0.0, 4.769], [3.819, 5.786, 6.15], [3.863, 1.934, 6.13], [7.691, 5.766, 6.125], [7.743, 1.927, 6.137], [5.802, 1.928, 7.458], [5.769, 5.772, 7.474], [1.961, 1.958, 7.517], [1.878, 5.757, 7.517], [1.929, 0.002, 8.838], [5.74, 3.838, 8.822], [5.859, 7.712, 8.844], [1.898, 3.858, 8.961], [3.906, 7.568, 10.095], [7.601, 3.985, 10.244], [0.05, 0.213, 10.284], [3.877, 3.714, 10.291], [3.391, 1.644, 11.533], [0.478, 6.016, 11.554], [4.464, 5.333, 11.99], [7.135, 2.4, 12.015], [4.189, 7.473, 12.46], [6.625, 4.727, 12.484], [1.571, 2.164, 12.537], [7.224, 0.07, 13.35], [4.753, 2.737, 13.375], [2.138, 5.296, 13.403], [7.646, 3.07, 14.156], [5.031, 5.695, 14.173], [2.475, 0.507, 14.205], [4.68, 0.177, 14.628], [2.14, 2.727, 14.636], [7.226, 5.243, 14.648], [1.095, 6.836, 15.397], [6.271, 1.685, 15.448], [3.689, 4.276, 15.46], [3.309, 6.479, 15.869], [5.889, 3.89, 15.89], [0.758, 1.338, 15.864], [1.112, 4.272, 16.748], [3.697, 1.71, 16.753], [6.236, 6.835, 16.743], [4.084, 4.666, 17.627], [6.651, 2.091, 17.624], [1.504, 7.229, 17.586], [3.699, 6.861, 18.07], [6.273, 4.287, 18.077], [1.14, 1.717, 18.062], [5.267, 0.711, 18.852], [0.126, 5.855, 18.834], [2.695, 3.278, 18.847], [2.318, 5.476, 19.286], [4.899, 2.908, 19.305], [7.466, 0.345, 19.288], [0.143, 3.313, 20.176], [2.712, 0.72, 20.156], [5.295, 5.871, 20.17], [3.122, 3.636, 21.04], [5.646, 1.123, 21.046], [0.493, 6.26, 21.026]]}, "structure_relaxed_in_r2scan": {"lattice_angstrom": [[7.707, 0.0, 0.0], [0.0, 7.707, 0.0], [-0.6, 0.158, 35.51]], "species": ["Si", "Si", "Si", "Si", "Si", "Si", "Ni", "Ni", "Ni", "Hf", "Hf", "Hf", "Ni", "Ni", "P", "P", "P", "Hf", "P", "Ni", "Ga", "Ga", "Ga", "Ga", "P", "P", "P", "P", "Ga", "Ga", "Ga", "Ga", "P", "P", "P", "P", "Ga", "Ga", "Ga", "Ga", "P", "P", "P", "P", "Ga", "Ga", "Ga", "Ga", "P", "P", "P", "P", "Ga", "Ga", "Ga", "Ga", "P", "P", "P", "P", "Ga", "Ga", "Ga", "Ga", "P", "P", "P", "P", "Ga", "Ga", "Ga", "Ga", "P", "P", "P", "P", "Ga", "Ga", "Ga", "Ga", "P", "P", "P", "P", "Ni", "Ni", "Ni", "Hf", "Hf", "Hf", "Ni", "Ni", "Ni", "Si", "Si", "Si", "Si", "Si", "Si", "Ni", "Ni", "Ni", "Hf", "Hf", "Hf", "Ni", "Ni", "Ni", "Si", "Si", "Si", "Si", "Si", "Si", "Ni", "Ni", "Ni", "Hf", "Hf", "Hf", "Ni", "Ni", "Ni"], "cartesian_positions_angstrom": [[0.743, 0.612, -14.042], [3.348, 5.702, -14.044], [5.918, 3.182, -14.006], [2.372, 2.098, -13.216], [4.907, 7.312, -13.221], [7.438, 4.784, -13.156], [1.915, 4.302, -12.929], [7.087, 6.966, -12.718], [4.595, 1.798, -12.645], [2.34, 7.227, -12.026], [4.876, 4.756, -11.946], [7.509, 2.245, -11.897], [2.707, 2.044, -10.946], [7.585, 5.354, -10.711], [0.191, 7.563, -10.742], [1.536, 3.945, -10.871], [4.877, 2.564, -10.546], [5.396, 0.06, -10.515], [3.628, 6.093, -10.031], [3.326, 3.96, -9.586], [6.018, 5.48, -8.961], [1.448, 1.951, -8.872], [1.493, 5.722, -8.858], [6.613, 2.048, -8.713], [5.798, 7.664, -7.665], [1.942, 3.838, -7.443], [1.86, 7.693, -7.556], [5.808, 3.808, -7.382], [3.843, 3.85, -6.09], [3.852, 0.0, -6.229], [0.036, 3.868, -6.064], [-0.015, -0.007, -6.161], [3.854, 5.781, -4.769], [3.854, 1.927, -4.769], [0.0, 5.781, -4.769], [0.0, 1.927, -4.769], [5.781, 1.927, -3.406], [5.781, 5.781, -3.406], [1.927, 1.927, -3.406], [1.927, 5.781, -3.406], [5.781, 3.854, -2.044], [5.781, 0.0, -2.044], [1.927, 3.854, -2.044], [1.927, 0.0, -2.044], [0.0, 0.0, -0.681], [0.0, 3.854, -0.681], [3.854, 0.0, -0.681], [3.854, 3.854, -0.681], [0.0, 1.927, 0.681], [0.0, 5.781, 0.681], [3.854, 1.927, 0.681], [3.854, 5.781, 0.681], [1.927, 5.781, 2.044], [1.927, 1.927, 2.044], [5.781, 5.781, 2.044], [5.781, 1.927, 2.044], [1.927, 0.0, 3.406], [1.927, 3.854, 3.406], [5.781, 0.0, 3.406], [5.781, 3.854, 3.406], [3.854, 3.854, 4.769], [3.854, 0.0, 4.769], [7.708, 3.854, 4.769], [7.708, 0.0, 4.769], [3.827, 5.789, 6.152], [3.871, 1.934, 6.13], [7.696, 5.768, 6.127], [7.749, 1.927, 6.132], [5.814, 1.927, 7.465], [5.775, 5.778, 7.491], [1.966, 1.956, 7.521], [1.884, 5.762, 7.524], [1.944, 0.006, 8.847], [5.752, 3.834, 8.83], [5.873, 7.724, 8.86], [1.902, 3.861, 8.952], [3.915, 7.574, 10.114], [7.622, 3.984, 10.258], [0.073, 0.199, 10.301], [3.873, 3.7, 10.287], [3.399, 1.648, 11.55], [0.469, 6.004, 11.57], [4.418, 5.28, 11.994], [7.086, 2.413, 12.028], [4.166, 7.428, 12.452], [6.585, 4.712, 12.449], [1.516, 2.065, 12.508], [7.222, 0.086, 13.362], [4.766, 2.753, 13.378], [2.156, 5.338, 13.426], [7.633, 3.062, 14.15], [5.031, 5.678, 14.176], [2.456, 0.494, 14.188], [4.679, 0.158, 14.624], [2.124, 2.74, 14.6], [7.22, 5.238, 14.63], [1.083, 6.839, 15.421], [6.253, 1.686, 15.45], [3.689, 4.273, 15.462], [3.302, 6.479, 15.873], [5.891, 3.893, 15.886], [0.749, 1.349, 15.865], [1.118, 4.27, 16.736], [3.661, 1.704, 16.72], [6.223, 6.841, 16.731], [4.082, 4.665, 17.63], [6.637, 2.088, 17.624], [1.496, 7.228, 17.596], [3.696, 6.862, 18.07], [6.277, 4.292, 18.073], [1.131, 1.721, 18.068], [5.264, 0.723, 18.861], [0.132, 5.86, 18.846], [2.702, 3.283, 18.852], [2.331, 5.488, 19.308], [4.912, 2.923, 19.317], [7.462, 0.348, 19.304], [0.147, 3.312, 20.186], [2.696, 0.725, 20.172], [5.308, 5.884, 20.178], [3.131, 3.631, 21.045], [5.661, 1.144, 21.066], [0.51, 6.278, 21.035]]}}], "notes_on_the_results": {"notes": ["in cells 1, 2, 3 and 4 the two interfaces together are rich in the semiconductor's anions, as the search could choose among a face's endings and add atoms; a real contact with fewer to draw on could have another barrier", "the search could add or remove atoms at the chemical potentials given, as if from a reservoir, and the interface energy includes what that gained; had the two crystals been their only source, with pure elements left over, the same cells would give 2.25 J/m², or less if those elements reacted in turn"]}, "run_times": ["structure search with the learned potential PET-MAD, 5 runs (123 to 166 atoms): 463 to 775 s each on 16 vCPUs (AMD EPYC, Intel Xeon).", "r²SCAN relaxation in our DFT code, 4 runs (123 to 163 atoms): 101 to 198 s each on 16 vCPUs (AMD EPYC).", "r²SCAN single point in our DFT code (124 atoms): 465 s on 16 vCPUs (AMD EPYC).", "r²SCAN single point in our DFT code, 3 runs (123 to 163 atoms): 271 to 319 s each on 16 vCPUs (AMD EPYC)."]}